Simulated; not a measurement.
{"formula": "La3Ag2In7", "space_group": "R-3m", "property": "optical response and colour of a metal", "method": {"name": "r²SCAN", "program": "dft", "known_error": "In our tests on 21 metals, its reflectance near 633 nm missed the measured one by 4 percentage points in the median, but by 19 to 28 in copper, TiN and AuAl₂, and in an earlier test by 38 in VN."}, "notes": ["The spectrum is that of independent particles, without local fields or spin–orbit coupling. The free electrons' damping isn't calculated, but taken as 0.1 eV. The transitions between bands are smeared by 0.1 eV, and their lifetimes, which would smooth peaks and dips, are left out.", "A reflectance is a flat surface's at normal incidence, and the colour is that of its mirror reflection in daylight. They and ε are means over polarisations. The film is free-standing and has that mean ε, and the sunlight is AM1.5G. The sphere is far smaller than the wavelength, and a value for a range is a mean over photon energy.", "r²SCAN misplaces the f levels of La, so the transitions from or to them are unreliable.", "The lowest plasmon is taken as the first energy at which ε₁ rises through zero with an ε₂ under 2, or under 5 if that zero is sharp. The strongest peak of energy loss can lie far higher. Over 8 eV ε₁ often grazes zero, so the plasmon can be many eV wide, and another zero could have counted. Its energy hasn't been tested against measurement."], "values": {"unscreened_plasma_energy_of_free_electrons_eV": 3.31, "least_unscreened_plasma_energy_over_polarisations_eV": 2.96, "polarisation_of_plasmon_and_onset": "across c", "lowest_plasmon_eV": 11.36, "interband_onset_eV": null, "reflectance_percent": {"450 nm": 59, "550 nm": 60, "633 nm": 61, "650 nm": 61}, "permittivity_at_633_nm": {"ε1": -3.1, "ε2": 28}, "interband_ε2": {"0.5 eV": 43, "0.75 eV": 38, "1 eV": 42, "1.25 eV": 43, "1.5 eV": 36, "2 eV": 28, "3 eV": 17, "5 eV": 5.4}, "plasmonic_quality_−ε1/ε2_at_633_nm": 0.11, "colour_CIELAB": {"L*": 82, "a*": 0, "b*": 1, "C*": 1}, "sunlight_absorbed_by_an_opaque_piece_percent": 38, "daylight_through_a_10_nm_film_percent": 17, "width_of_hyperbolic_range_eV": 0.0, "absorption_of_a_small_sphere_in_water_um2_per_um3": {"400 to 700 nm": 12, "700 to 1350 nm": 3.7}, "mean_interband_ε2_from_800_to_2500_nm": 40}, "structure": {"cell": {"a": 6.106, "c": 28.403}, "sites": [["La", "3a", 0, 0, 0], ["La", "6c", 0, 0, 0.1414], ["Ag", "6c", 0, 0, 0.3363], ["In", "3b", 0, 0, 0.5], ["In", "18h", 0.1621, 0.8379, 0.2531]], "relaxed_in": "r²SCAN", "starting_structure": "a calculated one from the Alexandria database"}, "ground_state": {"method": "r²SCAN", "program": "dft", "energy_above_hull_meV_per_atom": 32, "magnetic_order": "none"}, "notes_on_the_results": {"notes": ["The free electrons' plasma energy is 3.31 eV (3.5 across c and 3.0 along c). The plasmon is given for light polarised across c, where the crystal conducts best. That polarisation's ε₁ first rises through zero at 0.61 eV, but with an ε₂ of 40 that is too damped to count as a plasmon. The lowest zero that is sharp, or has little loss, is the plasmon at 11.36 eV.", "Up to 8 eV, the mean ε₂ of the transitions between bands has a local peak of 43 at 1.2 eV. For light polarised across c, the ε₂ of the transitions between bands is already over 1 at 0.3 eV, the lowest energy that is looked at, so no onset is given. A clear window, in which it stays under 1 just above the plasmon, is looked for only where the plasmon lies under 5 eV.", "At 633 nm, depending on the polarisation, it reflects 61% across c and 63% along c, a contrast of 3 points by the unrounded values.", "The absorption of a small sphere of it in water has no strong, clear peak between 0.5 and 5 eV, but rises to 86 μm² per μm³ by 5 eV. The sphere's plasmon needs ε₁ near −3.5 and a small ε₂.", "From 1.34 eV to 1.91 eV, ε₁ is negative for one polarisation and positive for another, and that is the widest of several such stretches. But to count as hyperbolic it has to be larger in size than ε₂ in both, and no such range is 0.05 eV wide. Within that stretch it comes nearest at 1.39 eV, where ε is 3.6 + 37i across c and −4.5 + 48i along c."]}, "run_times": {"this_property": ["r²SCAN single point with independent-particle optics (12 atoms, 196 k-points, 203 bands, k·p interpolation between the k-points): 3.0 min on 4 vCPUs (Intel Xeon)."]}}